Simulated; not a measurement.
{"fragment": "COOH", "formula": "CHO2", "covered_by": "acac*, 4 in the cell, or 2.3 a nm²", "abbreviations": {"acac": "acetylacetonate, C5H7O2"}, "face": "Mo(110)", "about": "Part of a network of reactions for the thermal atomic layer deposition of Mo on itself. The slab was cut from the crystal at rev-vdW-DF2's lattice (a = 3.149 Å), and is 6.7 Å thick, with its lowest 50% of atoms held. In rev-vdW-DF2's tests of this slab with Cl, CO and an adatom, a finer k-mesh than the energies' moved an energy of adsorption by up to 0.03 eV (1.5%), a wider cell (where the site was the same) by 0.02 eV (0.8%), and more held layers by 0.02 eV (0.9%), where the percentages are of those energies' mean size. ", "method": "Plane-wave PAW DFT in our DFT code. rev-vdW-DF2 made the structures and vibrations, from starts that learned potentials proposed, and r²SCAN+rVV10, optB88-vdW and RPBE are single points on those structures. optB88-vdW is close kin to rev-vdW-DF2, so their agreement shows little. RPBE has no dispersion, so it binds large fragments too weakly, to the slab and to each other. A star marks what is adsorbed. Energies are electronic, with no zero-point energy unless they say so. PET-MAD ran with D3 dispersion. The slab is Mo100, with its lowest 50 atoms held, in a cell of 1.75 nm² by 25 Å, with a dipole correction. Its k-mesh is 2×2 shifted for structures and 3×3 for energies, which are extrapolated from a Gaussian smearing of 0.2 eV. Each energy had a search for lower electronic states. rev-vdW-DF2's also tested for a magnet, and the other methods have spin only where it found one. In a bond or a structure the slab's atoms are marked (s) and the layer's (l), and z is from the slab's highest atom under the layer alone. Atoms count as bonded within 1.22 times the sum of their covalent radii plus 0.1 Å, and hollows of different stacking aren't told apart. Wavenumbers are with the slab held still, so by the reduced mass the stretch of a bond to one of its atoms is too low, by up to about half where that atom is much the lighter. The layer is held still too, so the stretch of a heavy atom's bond to one of its light atoms can be several times too low. The layer's copies are spectators, and whatever the equation names is added to them. Every structure has that same count, which stay whole on the slab but are arranged anew, and its energy is taken against the layer alone, as its own search arranged it, which needn't be the lowest way. What is added can squeeze the spectators into the rest of a small cell, which can cost more than on a wide face at this coverage. Only a metal atom that is added, bare or in a complex, may bond to spectators, and not if one of its ligands is their like. Any other bond to one counts as another species, and so as another step. Whether such a layer would form, or last at a process's temperature, isn't tested here.", "the_layer_alone_in_rev-vdW-DF2": {"copies_by_their_bonds": {"C to 1 Mo (×2); C to 2 Mo; O to 2 Mo (×2)": 3, "C to 2 Mo (×3); O to 2 Mo; O to 3 Mo": 1}}, "known_errors": ["Against 9 binding energies of H, O and small molecules on Ru, Rh and Ir, derived from measurements, the mean absolute error was 0.33 eV (29% of the mean size) in rev-vdW-DF2, 0.49 (43%) in r²SCAN+rVV10, 0.33 (29%) in optB88-vdW and 0.29 (25%) in RPBE. In rev-vdW-DF2, all of them were too strong. RPBE's error is mostly that of NH₃ and two alkanes, which it binds too weakly or not at all. In rev-vdW-DF2, 7 differences between them of over 0.2 eV (0.61 on average) were 25% off, and 100% had the right sign. So rev-vdW-DF2 missed our pass mark (0.2 eV and 25%, with differences under 50% off and 85% right in sign). Trends between faces are barely tested. No measured case had a halogen, a precursor or a large ligand, or was on Mo or a compound.", "That check is of clean faces. Among spectators only two values were checked, water's binding among O on Ru and CO's barrier to burning among O on Rh (with 0.44 of a layer, against the measured 0.5), and the mean absolute error was 0.18 eV (20% of the mean size) in rev-vdW-DF2, 0.33 (37%) in r²SCAN+rVV10, 0.18 (21%) in optB88-vdW and 0.27 (30%) in RPBE. These are too few for a pass.", "A lower arrangement may exist. A fragment that is no step's reactant has seldom had such a start.", "Of 161 random states and tops on covered faces, a search twice as long from another seed found one lower by over 0.1 eV for 29 (18%), by 1.12 eV at most, and only a higher one for 25. It found one for 1 of the 2 that had none.", "In 14 random cases with no spin in the narrower cells, VASP's r²SCAN+rVV10 gave the saddles' heights over their two ends within 0.008 eV of this program's on average (1.0% of their mean size), and 0.04 eV at worst."], "search": "The learned potential PET-MAD relaxed 73 starts, and then 32 changes to the lowest. Some were set aside, as it broke up (6 starts); it bonded to a spectator (1 start); a spectator broke up (1 start). Another learned potential relaxed the lowest again. DFT relaxed 4 of the proposed structures.", "reaction": "2 H2O(g) + CH4(g) → COOH* + 3.5 H2(g)", "its_energy_eV": {"covered": {"rev-vdW-DF2": 0.94, "r²SCAN+rVV10": 0.97, "optB88-vdW": 0.93, "RPBE": 2.14, "range": "1.21 eV, 97% of their mean size (0.04 eV without RPBE)", "signs": "agree"}, "clean": {"rev-vdW-DF2": 0.56, "r²SCAN+rVV10": 0.6, "optB88-vdW": 0.51, "RPBE": 1.54}}, "rise_from_the_clean_face_eV": {"rev-vdW-DF2": 0.38, "r²SCAN+rVV10": 0.37, "optB88-vdW": 0.42, "RPBE": 0.6, "range": "0.23 eV, 52% of their mean size (0.05 eV without RPBE)", "signs": "agree"}, "in_rev-vdW-DF2": {"bonded": "O to 2 Mo; C to 2 Mo", "bonded_on_the_clean_face": "O to 3 Mo; C to 3 Mo", "bonds_to_the_slab_Å": {"O1–Mo(s)": [2.19, 2.27], "C2–Mo(s)": [2.1, 2.69]}, "own_bonds_Å": {"O1–C2": 1.34, "C2–O3": 1.35, "O3–H4": 0.98}, "bader_charge_e": -0.86, "bader_charges_e": {"O1": -1.15, "C2": 0.83, "O3": -1.09, "H4": 0.55}, "work_function_eV": {"the_layer_alone": 3.74, "with_it": 3.6}, "wavenumbers_cm-1": "62 148 219 230 336 439 592 656 995 1135 1294 3481", "to_the_nearest_spectators_Å": ["O3–H(l) 2.49", "O3–H(l) 2.82", "C2–O(l) 3.01"], "structure_Å": "O1 0.00 0.00 1.68; C2 1.21 0.56 1.73; O3 1.67 0.66 3.00; H4 1.02 0.21 3.58; Mo(s) 0.29 -1.39 -0.10; Mo(s) -0.71 1.11 -0.07; Mo(s) 2.13 1.12 -0.08; H(l) 2.37 3.03 3.25; H(l) 4.49 0.76 2.90; O(l) 1.62 -2.40 1.37"}, "notes": ["Some of the clean face's values are from a cell of another width."], "run_times": ["a search for a fragment's layers with the learned potential PET-MAD (212 atoms): 4,289 s on 16 vCPUs (AMD EPYC).", "anneals by molecular dynamics, and relaxations with a learned potential, and not DFT (156 atoms): 136 s on one shared H100.", "relaxations with a learned potential, and not DFT, 2 runs (156 to 160 atoms): 2 to 3 s each on one shared H100.", "rev-vdW-DF2 relaxation of a slab in our DFT code, 8 runs (156 to 160 atoms): 244 to 811 s each on 16 vCPUs (AMD EPYC, Intel Xeon).", "a run of our DFT code that needed more memory, 4 runs (156 to 160 atoms): 291 to 932 s each on 16 vCPUs (AMD EPYC, Intel Xeon).", "rev-vdW-DF2 single point on a slab in our DFT code, with a search for lower electronic states, 4 runs (156 to 160 atoms): 292 to 521 s each on 32 vCPUs (AMD EPYC, Intel Xeon).", "a search for a fragment's poses with the learned potential PET-MAD (104 atoms): 553 s on 16 vCPUs (AMD EPYC).", "a search for a fragment's poses among spectators with the learned potential PET-MAD (160 atoms): 830 s on 16 vCPUs (Intel Xeon).", "r²SCAN+rVV10 single point on a slab in our DFT code, with a search for lower electronic states, 2 runs (156 to 160 atoms): 420 to 1,339 s each on 16 vCPUs (AMD EPYC, Intel Xeon).", "optB88-vdW single point on a slab in our DFT code, with a search for lower electronic states, 2 runs (156 to 160 atoms): 179 to 248 s each on 16 vCPUs (AMD EPYC, Intel Xeon).", "RPBE single point on a slab in our DFT code, with a search for lower electronic states, 2 runs (156 to 160 atoms): 88 to 149 s each on 16 vCPUs (AMD EPYC).", "rev-vdW-DF2 single point on a slab in our DFT code, with a search for lower electronic states (156 atoms): 78 s on 16 vCPUs (AMD EPYC).", "rev-vdW-DF2 force constants of an adsorbate by finite differences in our DFT code (160 atoms): 1,022 s on 16 vCPUs (AMD EPYC)."]}